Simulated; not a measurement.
{"formula": "RbCd2InBr6", "space_group": "C2/c", "property": "orbital make-up of the electronic states", "method": {"name": "r²SCAN+rVV10, with Löwdin's projections of the states", "program": "our DFT code", "known_error": "In our tests on 61 crystals, our DFT code and VASP agreed within 0.05 eV on a centre and 1 point on a share nine times in ten, but another choice of orbitals often changes a share by 10 to 60% of itself, and typically moves a centre by 0.1 eV, or by 0.3 for an early metal's d and 0.7 for a metal's p."}, "notes": ["Our DFT code projects the states on free atoms' orbitals, made orthogonal by Löwdin's method, and our own script averages over energy, so counts and shares are approximate.", "A shell's centre is the mean energy of the middle 80% of its filled states, over all its element's atoms, and its marks are the means around their 10% and 90% points. Its count includes its share of the bonds, so a formally empty shell has one too.", "In our tests against measurement (in arXiv:1505.05245 and arXiv:2007.11150), r²SCAN put the d states of Zn and Cd 1.6 to 3.2 eV too high.", "Energies are from the valence-band top, and states are counted down to −17 eV. A shell may have gaps between its marks, so its centre is a mean and needn't be a level. Weight in a distant band can pull a mark far out, and the centre too.", "The shares of the highest filled and the lowest empty state are means over any states that are degenerate with them. Those within 0.3 eV can differ, since a flatter band nearby can outweigh that state.", "These states are calculated without spin–orbit coupling, which would split Br 4p, In 5p and Rb 4p.", "The remaining notes are on the crystal's structure and ground state.", "The gap of a halide in r²SCAN+rVV10 is typically 25 to 35% too narrow, by our tests."], "caution": "Some of these results are doubtful; see the notes after them.", "values": {"filled_shells": {"Rb 4p": {"electrons_per_atom": 6.0, "centre_eV": -10.3, "lower_mark_eV": -10.3, "upper_mark_eV": -10.3}, "Cd 4d": {"electrons_per_atom": 10.0, "centre_eV": -8.28, "lower_mark_eV": -8.4, "upper_mark_eV": -8.2}, "In 5s": {"electrons_per_atom": 1.9, "centre_eV": -2.34, "lower_mark_eV": -5.0, "upper_mark_eV": -0.1}, "In 5p": {"electrons_per_atom": 0.9, "centre_eV": null, "lower_mark_eV": null, "upper_mark_eV": -1.9}, "Br 4p": {"electrons_per_atom": 5.6, "centre_eV": -2.46, "lower_mark_eV": -4.2, "upper_mark_eV": -1.5}}, "shares_within_0.3_eV_of_the_valence_band_top_percent": {"Br 4p": 52, "In 5s": 43, "Cd 4d": 1, "the rest": 4}, "shares_within_0.3_eV_of_the_conduction_band_bottom_percent": {"In 5p": 25, "Br 4p": 18, "In 5s": 1, "the rest": 55}, "shares_of_the_highest_filled_state_percent": {"Br 4p": 55, "In 5s": 41, "Cd 4d": 1, "the rest": 3}, "shares_of_the_lowest_empty_state_percent": {"In 5p": 20, "Br 4p": 19, "the rest": 61}}, "structure": {"cell": {"a": 15.317, "b": 11.753, "c": 7.575, "beta": 98.28}, "sites": [["Rb", "4e", 0, 0.1595, 0.25], ["Cd", "8f", 0.2376, 0.1088, 0.6595], ["In", "4e", 0, 0.5529, 0.25], ["Br", "8f", 0.1244, 0.369, 0.0972], ["Br", "8f", 0.1449, 0.0413, 0.9528], ["Br", "8f", 0.1527, 0.3055, 0.5938]], "relaxed_in": "r²SCAN+rVV10", "starting_structure": "a calculated one from the Alexandria database"}, "ground_state": {"method": "r²SCAN+rVV10", "program": "our DFT code", "energy_above_hull_meV_per_atom": 74, "magnetic_order": "none"}, "notes_on_the_results": {"notes": ["Part of In 5p lies far down, among the s bands, which pull its lower mark down to −14.8 eV, and can pull its centre too, which comes out at −5.18 eV, so neither is given as a value.", "The highest energy at which Rb 4p holds most of the states is −10.24 eV, and the next band begins 1.75 eV above that.", "The rest of the states lies in shells that aren't named, such as most elements' outer s, or in no orbital, as between the atoms. At the conduction-band bottom it is so large that the named shells are a poor description. Most metals' empty p shells aren't projected on, so their neighbours' counts and shares take in part of that weight.", "The remaining notes are on the crystal's structure and ground state.", "The crystal's relaxation moved far from the starting structure."]}, "run_times": {"this_property": ["Our DFT code, r²SCAN+rVV10 single point with density of states (20 atoms, 36 k-points, 288-point k-mesh for the density of states): 62 s on 16 vCPUs (Intel Xeon)."]}}